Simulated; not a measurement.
{"formula": "Be2(BO3)Cl", "space_group": "R-3c", "property": "Bader charges", "method": {"name": "r²SCAN, with Bader's analysis of the density", "program": "our DFT code", "known_error": "In our tests on over 100 crystals, our DFT code's and VASP's mean charges of an element differed by 0.01 e in the median, and by about 0.3 e at most, in perchlorates, where our DFT code's match a calculation with all the electrons."}, "notes": ["A Bader charge is not an oxidation state: in a salt it's usually smaller, and in an alloy it also counts how the atoms share the space.", "Our own script averages the atoms' charges, and gives any maximum of the density on a bond between two like atoms of a non-metal or metalloid to those atoms.", "The remaining notes are on the crystal's structure and ground state.", "The gap in r²SCAN is typically 20 to 30% too narrow, by our tests."], "structure": {"cell": {"a": 4.432, "c": 31.105}, "sites": [["Be", "12c", 0, 0, 0.0684], ["B", "6a", 0, 0, 0.25], ["O", "18e", 0.3092, 0, 0.25], ["Cl", "6b", 0, 0, 0]], "relaxed_in": "r²SCAN", "starting_structure": "a calculated one, made by putting other elements into a structure from the Materials Project or the Crystallography Open Database and relaxing it with the learned potential PET-OMat"}, "values": {"mean_charges_e": {"Be": 1.76, "B": 2.44, "O": -1.7, "Cl": -0.86}, "mean_basin_volumes_Å3": {"Be": 1.5, "B": 1.6, "O": 15.5, "Cl": 35.9}}, "ground_state": {"method": "r²SCAN", "program": "our DFT code", "energy_above_hull_meV_per_atom": 0, "magnetic_order": "none"}, "run_times": {"this_property": ["Our DFT code, r²SCAN single point with Bader charges (14 atoms, 338 k-points): 29 s on 4 vCPUs (Intel Xeon)."]}}